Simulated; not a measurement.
{"formula": "KEuO2", "space_group": "P6_3/mmc", "property": "relaxed structure and formation energy", "method": {"name": "r²SCAN", "program": "dft", "known_error": "On oxides and halides in our tests, it missed measured formation enthalpies by 0.07 eV per atom and volumes by 1% on average. Its competing phases and elements may have used any of our builds. Put on one zero, their energies agreed within 0.13 meV per atom in nine of ten, but about one magnetic run in fifty ended in another state."}, "notes": ["A learned potential took the relaxation's first steps, and DFT finished it. No distortion of lower symmetry was looked for, except any that an order of spins or orbitals brings, so the crystal may be unstable against one.", "The hull is built from a list of measured and predicted phases of these elements, in the same method. Most of those were relaxed by a learned potential and then loosely by DFT, which in a few left the potential's cell as it was.", "The formation energy is relative to bcc K, distorted bcc Eu (antiferromagnetic in r²SCAN) and O₂ molecules.", "r²SCAN puts Eu's filled 4f levels too high, which narrows the gap of a compound of divalent Eu or closes it, and its volume can be 5% too small. It also binds trivalent Eu too weakly, by about 0.6 eV for each Eu atom beyond its usual error, in our test against measurement.", "Beside the open 4f shell of trivalent Ce, Eu or Yb, the gap in r²SCAN usually opens at the 4f levels, and was 4 to 8 times too narrow in our tests on five oxides.", "r²SCAN can choose the wrong magnetic order, or give one to a crystal that really has none."], "caution": "Some of these results are doubtful; see the notes after them.", "structure": {"cell": {"a": 3.549, "c": 12.37}, "sites": [["K", "2c", "1/3", "2/3", 0.25], ["Eu", "2a", 0, 0, 0], ["O", "4f", "1/3", "2/3", 0.5939]], "relaxed_in": "r²SCAN", "before_relaxation": {"source": "a guess, made by putting other elements into another crystal's structure, and relaxing or resizing it with learned potentials", "space_group": "P6_3/mmc", "cell": {"a": 3.542, "c": 12.403}, "sites": [["K", "2c", "1/3", "2/3", 0.25], ["Eu", "2a", 0, 0, 0], ["O", "4f", "1/3", "2/3", 0.5938]]}}, "values": {"formation_energy_eV_per_atom": -2.555, "energy_above_hull_meV_per_atom": 5, "cohesive_energy_eV_per_atom": 4.73, "band_gap_eV": 0.25, "gap_is_direct": false, "least_direct_gap_eV": 0.54, "density_g_per_cm3": 5.49, "volume_Å3_per_atom": 16.87, "magnetic_order": "ferromagnetic", "kind_of_order_is_decided_in_this_method": false, "net_moment_μB_per_formula_unit": 6.0, "dimensions_of_bonding": 3, "is_polar": false, "nearest_neighbours_Å": {"Eu–O": 2.36, "K–O": 2.82}, "neighbours": {"K": "6 O at 2.82 Å [KO₆ trigonal prism]", "Eu": "6 O at 2.36 Å [EuO₆ octahedron, angles 82 to 98°]", "O": "3 Eu at 2.36 Å and 3 K at 2.82 Å"}, "shortest_distances_of_other_pairs_Å": {"K–K": 3.55, "Eu–Eu": 3.55, "K–Eu": 3.71}, "lowest_mixture_of_other_formulas": [{"formula": "Eu2O3", "space_group": "Ia-3", "share_of_atoms": 0.625, "formation_energy_eV_per_atom": -3.137}, {"formula": "K2O", "space_group": "Fm-3m", "share_of_atoms": 0.375, "formation_energy_eV_per_atom": -1.167, "structure_is_from": "the Materials Project"}], "energy_above_that_mixture_meV_per_atom": -157}, "measured": ["Measured on KEuO2 (α-NaFeO2 type, R-3m): density 5.47 g/cm³ (powder, directly measured, not X-ray density)."], "notes_on_the_results": {"notes": ["Through its 6 O, Eu shares edges with 6 Eu. That count leaves out K.", "The crystal lies 5 meV per atom above another structure of this formula, one from the Materials Project in space group R-3m. That structure has a formation energy of −2.560 eV per atom and 16.9 Å³ per atom, and is listed with 4 atoms in its primitive cell. On its own mesh of k-points, that structure's gap is 0.3 eV in r²SCAN (a full calculation may find another magnetic order, and a gap that differs by about 1 eV).", "The relaxed crystal is itself among the listed phases, one built by analogy with a form of KNdO₂.", "Its Eu has a moment of about 6 μB, which marks it as trivalent, or nearly so. The real trivalent ion has no moment in its ground state, since its orbital moment, which is left out here, cancels its spin. r²SCAN also puts its one empty majority-spin 4f level at or just above the Fermi level, which closes any real gap or makes it far too narrow.", "The magnetic order is undecided, since the lowest states are too close to rank with confidence.", "The band gap is indirect, from Γ to K. Both edges of the gap belong to the majority spin. The least direct gap within one spin lies at Γ."]}, "run_times": {"relaxation_and_ground_state": ["The learned potential PET-OMat, first guess at the structure, which DFT may not use (8 atoms): 12 s on 4 vCPUs (AMD EPYC).", "r²SCAN single point, 12 runs (spin-polarised): from 6 s (8 atoms, 98 k-points, light settings) to 23 s (16 atoms, 48 k-points, light settings) on 4 vCPUs, summing to 2.7 min.", "r²SCAN single point, 4 runs (spin-polarised): from 13 s (32 atoms, 24 k-points, light settings) to 17 s (16 atoms, 242 k-points) on 16 vCPUs (AMD EPYC), summing to 59 s.", "r²SCAN relaxation (8 atoms, 192 k-points, spin-polarised, 5 steps): 16 s on 4 vCPUs (AMD EPYC).", "r²SCAN single point with band energies (8 atoms, 484 k-points, bands at 102 k-points, spin-polarised): 11 s on 16 vCPUs (AMD EPYC).", "r²SCAN single point with band energies (8 atoms, 484 k-points, bands at 6 k-points, spin-polarised): 16 s on 4 vCPUs (AMD EPYC).", "Together these used 32 vCPU-minutes."]}}